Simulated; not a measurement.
{"formula": "Ca2PtAl4Ge2", "space_group": "I4/mmm", "property": "orbital make-up of the electronic states", "method": {"name": "r²SCAN, with Löwdin's projections of the states", "program": "our DFT code", "known_error": "In our tests on 61 crystals, our DFT code and VASP agreed within 0.05 eV on a centre and 1 point on a share nine times in ten, but another choice of orbitals often changes a share by 10 to 60% of itself, and typically moves a centre by 0.1 eV, or by 0.3 for an early metal's d and 0.7 for a metal's p."}, "notes": ["Our DFT code projects the states on free atoms' orbitals, made orthogonal by Löwdin's method, and our own script averages over energy, so counts and shares are approximate.", "A shell's centre is the mean energy of the middle 80% of its filled states, over all its element's atoms, and its marks are the means around their 10% and 90% points. Its count includes its share of the bonds, so a formally empty shell has one too.", "Energies are from the Fermi level, and states are counted down to −12 eV, or −17 for Al 3p, Ge 4s and Ge 4p. A shell may have gaps between its marks, so its centre is a mean and needn't be a level. Weight in a distant band can pull a mark far out, and the centre too.", "Densities of states are of both spins, and are converged to about 5%, except beside narrow peaks and in dips. Those at the Fermi level are averaged over about 0.1 eV, so beside a steep edge they take in its tail.", "The rest of the states lies in shells that aren't named, such as most elements' outer s, or in no orbital, as between the atoms. Most metals' empty p shells aren't projected on, so their neighbours' counts and shares take in part of that weight.", "The empty d shell of Ca is projected on for the shares, and not for the counts.", "The d shell of Ca is wide enough to take in part of the neighbours' states, so its weight at the Fermi level can be too high.", "These states are calculated without spin–orbit coupling, which would split Pt 5d."], "structure": {"cell": {"a": 4.245, "c": 19.912}, "sites": [["Ca", "4e", 0, 0, 0.1871], ["Pt", "2a", 0, 0, 0], ["Al", "8g", 0, 0.5, 0.0689], ["Ge", "4e", 0, 0, 0.3453]], "relaxed_in": "r²SCAN", "starting_structure": "a calculated one, made by putting other elements into a structure from the Materials Project or the Crystallography Open Database and relaxing it with the learned potential PET-OMat"}, "values": {"filled_shells": {"Pt 5d": {"electrons_per_atom": 9.0, "centre_eV": -5.35, "lower_mark_eV": -6.6, "upper_mark_eV": -3.4}, "Al 3p": {"electrons_per_atom": 2.1, "centre_eV": -4.57, "lower_mark_eV": -9.5, "upper_mark_eV": -1.3}, "Ge 4s": {"electrons_per_atom": 1.5, "centre_eV": -8.87, "lower_mark_eV": -10.7, "upper_mark_eV": -4.8}, "Ge 4p": {"electrons_per_atom": 3.6, "centre_eV": -3.0, "lower_mark_eV": -5.8, "upper_mark_eV": -1.3}}, "states_at_the_fermi_level_per_eV_per_atom": 0.19, "mean_states_per_eV_per_atom_in_ranges_from_the_fermi_level": {"−1.5 to 0 eV": 0.19, "−0.3 to 0 eV": 0.11, "0 to 0.3 eV": 0.32, "0 to 1.5 eV": 0.36}, "shares_at_the_fermi_level_percent": {"Ca 3d": 44, "Ge 4p": 19, "Al 3p": 12, "Pt 5d": 4, "Ge 4s": 1, "the rest": 20}, "states_at_the_fermi_level_per_eV_per_atom_of_its_element": {"Ca 3d": 0.38, "Pt 5d": 0.063, "Al 3p": 0.052, "Ge 4s": 0.01, "Ge 4p": 0.16}}, "ground_state": {"method": "r²SCAN", "program": "our DFT code", "energy_above_hull_meV_per_atom": 0, "magnetic_order": "none"}, "notes_on_the_results": {"notes": ["Within 1.5 eV of the Fermi level the density of states, per eV and atom and averaged over about 0.1 eV, is highest (0.47) at +0.70 eV. Within 1.5 eV of the Fermi level it is lowest (0.12) at −0.10 eV."]}, "run_times": {"this_property": ["Our DFT code, r²SCAN single point with density of states, 2 runs (9 atoms, 9×9×9 k-mesh, 16×16×16 k-mesh for the density of states): 23 to 24 s each on 16 vCPUs (AMD EPYC).", "Of these, the runs added for the analysis of the shells (methods run: r²SCAN) used 6.1 vCPU-minutes.", "Of these, the runs added for the analysis of the Fermi level (methods run: r²SCAN) used 6.4 vCPU-minutes.", "A calculation may also rest on runs that weren't added for it."]}}